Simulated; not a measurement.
{"formula": "CdZn3Se4", "space_group": "P-43m", "property": "point defect", "of": {"defect": "F on Se's site"}, "method": {"name": "r²SCAN supercell at one k-point, searched from several starting structures in PBEsol, corrected for its size, and set against HSE06's band edges", "program": "VASP 6.6.1, with our DFT code for the band edges and the permittivity, and pydefect 0.10.1 for the correction", "known_error": "Twenty donors' levels were 0.15 eV from measured ones on average, but the seven deeper than 0.1 eV were 0.4 off and the worst 1.4; formation energies were 0.5 eV off for Schottky and Frenkel pairs, nearly all in halides, and a like calculation of neutral oxygen vacancies was 0.8 eV off."}, "notes": ["Only the nearest neighbours are listed, so longer bonds may be left out.", "The remaining notes are on the crystal's structure and ground state.", "The gap in r²SCAN is typically 20 to 30% too narrow, by our tests."], "caution": "The crystal's structure or ground state is in some doubt; see the notes after the results.", "values": {"host_band_gap_eV": 2.1, "stable_charges": [1, -1], "transition_levels": [{"charges": "+1/-1", "above_valence_band_eV": 1.79, "below_conduction_band_eV": 0.3}], "formation_energy_with_fermi_level_at_valence_band_top_eV": {"+1": -0.15, "0": 1.92, "-1": 3.44}, "formation_energy_with_fermi_level_in_mid_gap_eV": 0.9, "growth_for_these_energies": {"favours_the_defect": "most", "chemical_potentials_from_elements_at_0_K_eV": {"F": -3.8, "Se": -1.53}, "in_equilibrium_with": ["the phases into which the crystal would decompose, in its place", "elemental Cd", "solid CdSe from the Materials Project", "solid ZnSe from the Materials Project", "solid ZnF₂ from the Materials Project"]}, "capture_of_a_carrier": {"charge_before": -1, "captures": "hole", "zero_phonon_line_eV": 1.52, "relaxation_energy_eV": 0.55, "mean_phonon_energy_meV": 20, "huang_rhys_factor": 27.2, "classical_barrier_to_nonradiative_capture_eV": 0.43, "emission_peak_if_radiative_eV": 0.97, "emission_width_at_300_K_eV": 0.41}}, "structure": {"cell": {"a": 5.783}, "sites": [["Cd", "1a", 0, 0, 0], ["Zn", "3c", 0, 0.5, 0.5], ["Se", "4e", 0.2615, 0.2615, 0.2615]], "relaxed_in": "r²SCAN", "starting_structure": "a calculated one from the Materials Project"}, "ground_state": {"method": "r²SCAN", "program": "our DFT code", "energy_above_hull_meV_per_atom": 14, "magnetic_order": "none"}, "notes_on_the_results": {"notes": ["Charges from +1 to −1 were calculated, in a supercell of 48 atoms whose images lie 10.0 Å apart. There, at one mean-value k-point, away from Γ, VASP relaxed 13 defect structures with PBEsol, and then, with r²SCAN, the best at each charge that the defect held. A relaxation stops, often at its first step in the second functional, once it is predicted to gain under 4 meV more in the first or 8 meV in the second, and that gain is counted. One that runs out of steps may have up to 50 meV left. The size correction (after Kumagai and Oba) uses a static permittivity of 9.7.", "Aligned by the mean electrostatic potential, HSE06's valence-band top lies 0.32 eV below r²SCAN's, and its conduction-band bottom 0.21 eV above r²SCAN's, whose gap is 1.57 eV with the supercell's settings. Unless it is said below, a deep level stays put while those edges move, so its depth changes by that edge's shift.", "The level (+1/−1) takes more than one electron at once (negative U), and there the charge 0 lies 0.27 eV higher.", "At a charge of +1, it has 2 Zn at 2.17 Å and 1 Cd at 2.47 Å, where Se had 3 Zn at 2.47 Å and 1 Cd at 2.62 Å (of which 1 Zn is now 3.73 Å away), and lies 0.7 Å off the site. At a charge of −1, it has 2 Zn at 2.03 Å and 1 Cd at 2.65 Å, where Se had 3 Zn at 2.47 Å and 1 Cd at 2.62 Å (of which 1 Zn is now 3.35 Å away), and lies 1.3 Å off the site, and one Cd atom has moved 1.0 Å towards the defect's site.", "These energies put the crystal 14 meV per atom above its competing phases of other formulas, which is within the functional's error, so it is taken as level with them, which narrows the chemical potentials' range or fixes them.", "At a charge of −1 the defect can capture a hole from the valence-band top, which frees 1.52 eV. The atoms then move, by 5.0 amu^½ Å in mass-weighted distance, and give 0.55 eV to phonons, so the emission peaks at 0.97 eV. Of that relaxation, 0.09 eV is the correction for the cell's size, mostly for the ions' polarisation beyond it. The motion and its forces are only those within the cell. By the forces that set off that motion, the phonons' mean energy is 20 meV, and so the Huang–Rhys factor is 27. That makes the band 0.25 eV wide at half its height in the cold, and 0.41 eV at 300 K. The two states' parabolas cross 0.43 eV up, which is the classical barrier to capture without light. Any error in HSE06's gap passes into these energies. This capture is at the level (0/−1), 1.52 eV above the valence-band top and 0.57 eV below the conduction-band bottom. That isn't among the levels above, since the state at a charge of 0 misses being stable by 0.27 eV where it comes nearest. In that state, with one unpaired electron and 44% of the atoms' spin on one Cd and one Zn, it has 2 Zn at 2.07 Å and 1 Cd at 2.51 Å, where Se had 3 Zn at 2.47 Å and 1 Cd at 2.62 Å (of which 1 Zn is now 3.29 Å away), and lies 0.9 Å off the site, and one Cd atom has moved 0.7 Å towards the defect's site. Stiff modes rule the phonons' mean energy, so the Huang–Rhys factor is a lower bound. In our tests in GaN, this method's emission peaks were 0.15 to 0.9 eV too low.", "F₂ is taken as no richer than at 1000 K and 1 bar, and all else is at 0 K. With the Fermi level less than 0.15 eV above the valence-band top its energy is below zero, so it would form until it had pushed the Fermi level back.", "The remaining notes are on the crystal's structure and ground state.", "Learned potentials relaxed some other structures of this formula and put them higher, and DFT didn't calculate them, so one may still be lower."]}, "run_times": {"this_property": ["Our DFT code, r²SCAN single point (8 atoms, 54 k-points): 6 s on 4 vCPUs (Intel Xeon).", "Our DFT code, HSE06 single point (8 atoms, 54 k-points): 16 s on 16 vCPUs (Intel Xeon).", "Our DFT code, r²SCAN single point with band energies (8 atoms, 5×5×5 k-mesh, bands at 4 k-points): 6 s on 4 vCPUs (Intel Xeon).", "Our DFT code, r²SCAN DFPT Γ-point phonons, permittivity and Born charges with their ground state (8 atoms, 5×5×5 k-mesh, 7×7×7 k-mesh for the density and further k-points of its own for the field's response): 54 s on 16 vCPUs (Intel Xeon).", "pydefect, finite-size charge corrections, 19 runs: 2 to 5 s each on 4 vCPUs (AMD EPYC), summing to 63 s.", "Its runs, timed or not, include those on the perfect crystal, and any on an element, but not those behind its hull of competing phases."]}}